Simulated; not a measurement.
{"formula": "K2NiH6", "space_group": "Fm-3m", "property": "effective masses", "method": {"name": "r²SCAN without spin–orbit coupling or phonons, as the bare bands' conductivity masses, averaged over each edge's carriers at 300 K", "program": "The DFT code and BoltzTraP2 26.3.1"}, "notes": ["The distance to the next band is the least at one k-point, among the states within 0.1 eV of the edge.", "Values are capped at 50 mₑ. A heavier mass is only rough, and the interpolation's noise can make it far too light.", "The remaining notes are on the crystal's structure and ground state.", "The gap in r²SCAN is typically 20 to 30% too narrow, by our tests."], "caution": "Some of these results are doubtful; see the notes after them.", "values": {"electron_mass_mₑ": 0.76, "electron_density_of_states_mass_mₑ": 1.6, "effective_density_of_conduction_states_at_300_K_per_cm3": 4.9e+19, "conduction_bottom_at": "X", "distance_to_the_next_conduction_band_eV": 2.1, "hole_mass_mₑ": "over 50", "hole_density_of_states_mass_mₑ": "over 50", "valence_top_at": "W", "distance_to_the_next_valence_band_eV": 0.0}, "structure": {"cell": {"a": 7.924}, "sites": [["K", "8c", 0.25, 0.25, 0.25], ["Ni", "4a", 0, 0, 0], ["H", "24e", 0.1889, 0, 0]], "relaxed_in": "r²SCAN", "starting_structure": "a calculated one, made by putting other elements into a structure from the Materials Project or the Crystallography Open Database and relaxing it with the learned potential PET-OMat"}, "ground_state": {"method": "r²SCAN", "program": "dft", "energy_above_hull_meV_per_atom": 0, "magnetic_order": "none"}, "notes_on_the_results": {"notes": ["The valence band comes within 0.02 eV of its top at X too.", "Holes, whose edge lies at W: 440 mₑ in all directions. Their band comes within 0.02 eV of that edge at X, where the gap counts as direct. Their density-of-states mass, with all bands and valleys, is 130 mₑ. At the edge's own wavevector, the next band lies 0.01 eV lower. Among the states within 0.1 eV of the edge, that vertical distance falls to zero.", "HSE06 puts the valence top at L, so the holes' masses may differ from these.", "With spin–orbit coupling the valence top is at Γ, so the holes' masses may differ from these.", "The remaining notes are on the crystal's structure and ground state.", "The crystal's relaxation began in space group I4/mmm with 9 atoms in the primitive cell, and ended within 0.03 Å of the higher symmetry of space group Fm-3m."], "on_the_method": {"known_error": "We have no test on bands as narrow as its holes', whose masses depend strongly on the functional, and whose real carriers often hop as small polarons."}}, "run_times": {"this_property": ["r²SCAN single point with band energies, 3 runs (9 atoms, 4×4×4 k-mesh): from 6 s (bands at 22 k-points) to 10 s (bands at 100 k-points) on 4 vCPUs (Intel Xeon), summing to 23 s.", "r²SCAN single point with band energies, 2 runs (9 atoms, 4×4×4 k-mesh, bands at 320 k-points): 7 to 8 s each on 16 vCPUs (Intel Xeon).", "BoltzTraP2, band interpolation and Boltzmann transport (9 atoms, 7 bands, 187 irreducible k-points): 7 s on 4 vCPUs (AMD EPYC).", "Together these used 6.0 vCPU-minutes."]}}